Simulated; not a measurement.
{"formula": "Ti2MoRh", "space_group": "P4/mmm", "property": "optical response and colour of a metal", "method": {"name": "r²SCAN", "program": "dft", "known_error": "In our tests on 21 metals, its reflectance near 633 nm missed the measured one by 4 percentage points in the median, but by 19 to 28 in copper, TiN and AuAl₂, and in an earlier test by 38 in VN."}, "notes": ["The spectrum is that of independent particles, without local fields or spin–orbit coupling. The free electrons' damping isn't calculated, but taken as 0.1 eV. The transitions between bands are smeared by 0.1 eV, and their lifetimes, which would smooth peaks and dips, are left out.", "A reflectance is a flat surface's at normal incidence, and the colour is that of its mirror reflection in daylight. They and ε are means over polarisations. The film is free-standing and has that mean ε, and the sunlight is AM1.5G. The sphere is far smaller than the wavelength, and a value for a range is a mean over photon energy. The dip is the lowest clear local minimum from 390 to 750 nm, and its place is only rough.", "The lowest plasmon is taken as the first energy at which ε₁ rises through zero with an ε₂ under 2, or under 5 if that zero is sharp. The strongest peak of energy loss can lie far higher. Over 8 eV ε₁ often grazes zero, so the plasmon can be many eV wide, and another zero could have counted. Its energy hasn't been tested against measurement."], "caution": "The crystal's structure or ground state is in some doubt; see the notes after the results.", "structure": {"cell": {"a": 3.108, "c": 6.278}, "sites": [["Ti", "2g", 0, 0, 0.2474], ["Mo", "1c", 0.5, 0.5, 0], ["Rh", "1d", 0.5, 0.5, 0.5]], "relaxed_in": "r²SCAN", "starting_structure": "a calculated one from the Open Quantum Materials Database"}, "values": {"unscreened_plasma_energy_of_free_electrons_eV": 4.76, "least_unscreened_plasma_energy_over_polarisations_eV": 4.27, "polarisation_of_plasmon_and_onset": "across c", "lowest_plasmon_eV": 10.99, "interband_onset_eV": null, "reflectance_percent": {"450 nm": 52, "550 nm": 58, "633 nm": 63, "650 nm": 64}, "permittivity_at_633_nm": {"ε1": -5.0, "ε2": 29}, "dip_in_reflectance": {"wavelength_nm": 420, "reflectance_percent": 51}, "interband_ε2": {"0.5 eV": 74, "0.75 eV": 62, "1 eV": 51, "1.25 eV": 42, "1.5 eV": 36, "2 eV": 27, "3 eV": 19, "5 eV": 12}, "plasmonic_quality_−ε1/ε2_at_633_nm": 0.17, "colour_CIELAB": {"L*": 81, "a*": 2, "b*": 6, "C*": 6}, "sunlight_absorbed_by_an_opaque_piece_percent": 37, "daylight_through_a_10_nm_film_percent": 18, "width_of_hyperbolic_range_eV": 0.0, "absorption_of_a_small_sphere_in_water_um2_per_um3": {"400 to 700 nm": 12, "700 to 1350 nm": 3.6}, "mean_interband_ε2_from_800_to_2500_nm": 52}, "ground_state": {"method": "r²SCAN", "program": "dft", "energy_above_hull_meV_per_atom": 26, "magnetic_order": "none"}, "notes_on_the_results": {"notes": ["The free electrons' plasma energy is 4.76 eV (5.0 across c and 4.3 along c). The plasmon is given for light polarised across c, where the crystal conducts best. That polarisation's ε₁ first rises through zero at 2.51 eV, but with an ε₂ of 19 that is too damped to count as a plasmon. The lowest zero that is sharp, or has little loss, is the plasmon at 10.99 eV.", "Up to 8 eV, the mean ε₂ of the transitions between bands has a local peak of 23 at 3.6 eV. For light polarised across c, the ε₂ of the transitions between bands is already over 1 at 0.3 eV, the lowest energy that is looked at, so no onset is given. A clear window, in which it stays under 1 just above the plasmon, is looked for only where the plasmon lies under 5 eV.", "At 633 nm, by axis, ε is −8.7 + 26i across c and 2.6 + 34i along c. Depending on the polarisation, it reflects 65% across c and 61% along c, a contrast of 4 points.", "The absorption of a small sphere of it in water has no strong, clear peak between 0.5 and 5 eV, but rises to 35 μm² per μm³ by 5 eV. The sphere's plasmon needs ε₁ near −3.5 and a small ε₂.", "From 1.15 eV to 2.23 eV, ε₁ is negative for one polarisation and positive for another, and that is the widest of several such stretches. But to count as hyperbolic it has to be larger in size than ε₂ in both, and no such range is 0.05 eV wide. Within that stretch it comes nearest at 1.56 eV, where ε is −11 + 35i across c and 9.5 + 31i along c.", "The remaining notes are on the crystal's structure and ground state.", "Another structure of this formula, one from OQMD in space group P4/mmm too but with its atoms arranged differently, lies 9 meV per atom below the crystal."]}, "run_times": {"this_property": ["r²SCAN single point with independent-particle optics (4 atoms, 968 k-points, 484-point k-mesh for the optics, 68 bands, k·p interpolation between the k-points): 32 s on 4 vCPUs (AMD EPYC)."]}}